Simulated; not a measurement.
{"formula": "PuCuAsF", "space_group": "P4/nmm", "property": "relaxed structure and formation energy", "method": {"name": "r²SCAN", "program": "dft", "known_error": "On compounds of Pa to Cm in our tests, with or without rVV10, it missed over 50 measured formation enthalpies by 0.07 to 0.08 eV per atom and 147 volumes by 2.2% on average."}, "notes": ["A learned potential took the relaxation's first steps, and DFT finished it. No distortion of lower symmetry was looked for, except any that an order of spins or orbitals brings, so the crystal may be unstable against one.", "The values with spin–orbit coupling rest on a further run, with no atom moved and the spins started along c. All the others leave it out. With Pa to Cm we haven't tested the coupling's effect on the formation energy against measurement, and it can differ much between functionals and between programs.", "The hull is built from a list of measured and predicted phases of these elements, in the same method. Most of those were relaxed by a learned potential and then loosely by DFT, which in a few left the potential's cell as it was.", "In our tests the cohesive energies of 22 transition metals missed by 0.4 eV per atom on average, and a compound carries its elements' errors in proportion.", "In our tests the cohesive energies of Th to Cm missed by up to 1 eV per atom.", "The density takes Pu's mass number as 244.", "Our list of phases has no other structure of this formula, so none was compared.", "A partly filled 5f shell has several states in r²SCAN, and a calculation can end in one that is up to 0.1 eV per atom above the lowest, with another gap and another ranking of the magnetic orders.", "The moments on plutonium are the spins alone, without the orbital moment, which opposes the spin and is usually as large or larger. The real moments on plutonium, and their order, may be quite different, or they may vanish. With five 5f electrons plutonium's real moment is about 1 μB at most, and with six it is zero, so a larger spin here doesn't mean a larger real moment.", "Plutonium has no stable isotope, so this crystal is radioactive.", "Its two gaps alone don't show whether spin–orbit coupling has inverted the bands.", "r²SCAN can give a metal moments that are too large, or that the real one lacks, and can choose the wrong order."], "caution": "Some of these results are doubtful; see the notes after them.", "structure": {"origin_choice": 2, "cell": {"a": 3.95, "c": 8.474}, "sites": [["Pu", "2c", 0.25, 0.25, 0.3124], ["Cu", "2a", 0.75, 0.25, 0], ["As", "2c", 0.25, 0.25, 0.8238], ["F", "2b", 0.75, 0.25, 0.5]], "relaxed_in": "r²SCAN", "before_relaxation": {"source": "a calculated one from the Alexandria database", "space_group": "P4/nmm", "origin_choice": 2, "cell": {"a": 3.916, "c": 8.652}, "sites": [["Pu", "2c", 0.25, 0.25, 0.3123], ["Cu", "2a", 0.75, 0.25, 0], ["As", "2c", 0.25, 0.25, 0.8223], ["F", "2b", 0.75, 0.25, 0.5]]}}, "values": {"formation_energy_eV_per_atom": -1.901, "energy_above_hull_meV_per_atom": 0, "cohesive_energy_eV_per_atom": 4.62, "band_gap_eV": 0.0, "states_at_fermi_level_per_eV_per_atom": 0.1, "unenhanced_sommerfeld_coefficient_mJ_per_K2_per_mol_of_atoms": 0.23, "density_g_per_cm3": 10.09, "volume_Å3_per_atom": 16.53, "magnetic_order": "antiferromagnetic", "kind_of_order_is_decided_in_this_method": true, "net_moment_μB_per_formula_unit": 0.0, "formation_energy_with_spin_orbit_eV_per_atom": -1.872, "band_gap_with_spin_orbit_eV": 0.07, "dimensions_of_bonding": 3, "is_polar": false, "nearest_neighbours_Å": {"Cu–As": 2.48, "Pu–F": 2.54}, "neighbours": {"Pu": "4 F at 2.54 Å and 4 As at 3.02 Å", "Cu": "4 As at 2.48 Å and 4 Cu at 2.79 Å [CuAs₄ tetrahedron]", "As": "4 Cu at 2.48 Å and 4 Pu at 3.02 Å", "F": "4 Pu at 2.54 Å"}, "shortest_distances_of_other_pairs_Å": {"Pu–Cu": 3.3, "Pu–Pu": 3.95}, "lowest_mixture_of_other_formulas": [{"formula": "PuF3", "space_group": "P6_3cm", "share_of_atoms": 0.333, "formation_energy_eV_per_atom": -4.194, "structure_is_by_analogy": true}, {"formula": "PuCuAs2", "space_group": "P4/nmm", "share_of_atoms": 0.333, "formation_energy_eV_per_atom": -0.791, "structure_is_by_analogy": true}, {"formula": "PuAs", "space_group": "Fm-3m", "share_of_atoms": 0.167, "formation_energy_eV_per_atom": -1.414, "structure_is_from": "the Materials Project"}, {"formula": "Cu", "share_of_atoms": 0.167}], "energy_above_that_mixture_meV_per_atom": -4}, "notes_on_the_results": {"notes": ["The states at the Fermi level are averaged over about 0.1 eV. Its bands overlap so little that this average may be what gives it most of them, so they and the Sommerfeld coefficient are only rough.", "Through its 4 As and 4 F, Pu shares faces with 4 Pu, edges with 4 Pu and 4 Cu, and corners with 4 Pu and 8 Cu. Through its 4 As, Cu shares edges with 4 Pu and 4 Cu, and corners with 8 Pu and 4 Cu (Cu–As–Cu 106°).", "The formation energy is relative to distorted δ-Pu (not its usual form, antiferromagnetic in r²SCAN, unlike the real metal), fcc Cu, black As (not its usual form) and F₂ molecules.", "A distortion to a lower symmetry shifts atoms by up to 0.03 Å, which is averaged out in the structure that is given. Before that averaging, Pu has 4 F (2 at 2.52 and 2 at 2.55 Å).", "Any gap is under 0.05 eV, as the valence and conduction bands touch or nearly do. DFT can miss strong correlation in the 5f bands of plutonium, so the real states at the Fermi level may be quite different.", "Its bands, in r²SCAN, touch or overlap only slightly, and that functional can close a real gap."]}, "run_times": {"relaxation_and_ground_state": ["The learned potential PET-OMat, first guess at the structure, which DFT may not use (8 atoms): 11 s on 4 vCPUs (AMD EPYC).", "r²SCAN single point, 5 runs (8 atoms, spin-polarised): from 41 s (72 k-points) to 2.0 min (648 k-points) on 4 vCPUs (Intel Xeon), summing to 6.9 min.", "r²SCAN single point, 11 runs (spin-polarised): from 17 s (16 atoms, 196 k-points, light settings) to 7.6 min (16 atoms, 336 k-points) on 16 vCPUs, summing to 35 min.", "r²SCAN relaxation, 5 runs (spin-polarised): from 48 s (8 atoms, 294 k-points, 6 steps) to 14 min (16 atoms, 168 k-points, 6 steps) on 16 vCPUs (Intel Xeon), summing to 40 min.", "r²SCAN single point with band energies, 3 runs (8 atoms, 294 k-points, spin-polarised): from 2.1 min (bands at 20 k-points) to 6.0 min (bands at 233 k-points) on 16 vCPUs, summing to 12 min.", "r²SCAN single point with density of states (8 atoms, 128 k-points, 1,024-point k-mesh for the density of states, spin-polarised): 2.2 min on 16 vCPUs (Intel Xeon).", "r²SCAN+SOC single point with density of states (8 atoms, 128 k-points, 1,024-point k-mesh for the density of states): 19 min on 16 vCPUs (Intel Xeon).", "r²SCAN+SOC single point with band energies, 2 runs (8 atoms, 128 k-points): 12 min (bands at 13 k-points) and 22 min (with a search for the band edges over many further k-points) on 16 vCPUs (Intel Xeon).", "Together these used 38 vCPU-hours."]}}